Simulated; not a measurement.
{"material": "amorphous Ta₀.₆Ca₀.₄O₁.₉ on GaN", "family": "amorphous insulators on GaN and silicon carbide", "design": {"channel": "GaN", "host": "Ta", "guest": "Ca", "share": 0.4, "nitrogen": 0}, "what": "one cell of amorphous Ta₀.₆Ca₀.₄O₁.₉", "formula": "Ca15Ta22O70", "method": "Quenched from the melt with the learned potential PET-MAD, which also gave the vibrations, and relaxed with its cell in r²SCAN (our DFT code). The gap with vibrations is from one snapshot, so its difference from the gap at rest is noisy. A gap is at Γ. It passes over one filled level for every 20 anions, and up to as many empty ones that are spread over fewer than ten atoms. The optical permittivity is from r²SCAN in VASP.", "check_against_measurements": {"summary": "Barriers for holes were compared with 18 photoemission values from three groups, mostly of simple oxides on GaN. A change of insulator within one group's values was 0.63 eV off, against 1.03 eV for predicting no change, but among the metal oxides alone it was hardly better than predicting no change. Barriers for electrons failed the same check (1.6 eV off, no better than no change), and oxynitrides, the interface's own dipole and the other properties are unchecked.", "properties": {"barrier for holes": {"bar": "missed, with an error in a change of 0.63 eV, where 0.5 was allowed and predicting no change gives 1.03", "least_change_taken_as_resolved": "0.65 eV"}}, "failed": {"barrier for electrons": "an error in a change of 1.63 eV, against a bar of 0.50 and 1.60 for predicting no change"}}, "known_limit": "Against 12 measured cases on GaN and SiC, ten of this method's conduction edges were within about 0.8 eV, as often high as low. MgO's was about 3 eV too low, and that of an oxide of Al and Ti 1.5 eV too high. So a change in the barrier for electrons between insulators was no better than predicting none.", "caveats": ["By our own rule, a cell is partly crystallised if its cations' strongest Bragg peak is over half a perfect crystal's. Glassy ones have 0.15 to 0.4 of it, and some lie between.", "The hybrid's gaps of these glasses can miss those of real films by about 2 eV either way. Silica's is 9.9 eV against a measured 8.9 (Afanas'ev and Stesmans, 2000), and MgO's barriers on GaN are 2.3 eV for holes and 0.1 for electrons, against a measured 1.2 and 2.8 (Supardan and colleagues, 2019)."], "quench_ps": 13.8, "partly_crystallised": false, "density_g_cm3": 5.208, "optical_permittivity_zz": 3.147, "gap_ev": {"r2scan": 4.365, "hse06": 5.485, "dielectric_dependent_pbe0": 6.902, "dielectric_dependent_pbe0_with_vibrations": 6.777}, "cations": {"Ca": {"anions_around": 5.867, "median_bond_angstrom": 2.375}, "Ta": {"anions_around": 5.455, "median_bond_angstrom": 1.951}}, "largest_force_left_ev_angstrom": 0.026, "structure_from_learned_potential": {"lattice_angstrom": [[12.249, 0.0, 0.0], [0.0, 12.249, 0.0], [0.0, 0.0, 12.249]], "sites_fractional": [["Ca", 0.5031, 0.6995, 0.932], ["O", 0.0679, 0.7646, 0.4277], ["O", 0.3647, 0.8144, 0.9926], ["Ca", 0.1928, 0.0822, 0.1609], ["O", 0.8457, 0.7759, 0.8945], ["O", 0.2923, 0.1383, 0.786], ["O", 0.1551, 0.726, 0.6273], ["Ta", 0.6955, 0.1648, 0.0597], ["O", 0.0143, 0.94, 0.7953], ["O", 0.2644, 0.3987, 0.1806], ["O", 0.888, 0.9667, 0.9847], ["O", 0.7072, 0.5802, 0.4426], ["O", 0.0239, 0.5615, 0.7654], ["O", 0.535, 0.741, 0.46], ["Ta", 0.2138, 0.7931, 0.4781], ["Ca", 0.6838, 0.414, 0.8433], ["Ta", 0.3847, 0.4472, 0.8045], ["O", 0.2078, 0.2249, 0.0338], ["Ca", 0.1469, 0.4331, 0.6636], ["Ta", 0.6716, 0.8723, 0.2102], ["O", 0.4756, 0.3813, 0.0842], ["Ca", 0.8086, 0.5751, 0.25], ["Ta", 0.9214, 0.7737, 0.5038], ["O", 0.3691, 0.0565, 0.5753], ["O", 0.422, 0.7518, 0.7605], ["O", 0.875, 0.3532, 0.4113], ["O", 0.9169, 0.1659, 0.5725], ["Ta", 0.2147, 0.7901, 0.9824], ["O", 0.5233, 0.4286, 0.7472], ["O", 0.9522, 0.598, 0.5107], ["O", 0.7565, 0.999, 0.1919], ["O", 0.334, 0.3327, 0.9137], ["Ta", 0.9152, 0.5544, 0.6675], ["Ca", 0.0274, 0.7543, 0.7956], ["O", 0.5831, 0.1469, 0.1628], ["Ta", 0.4484, 0.0538, 0.1623], ["O", 0.5309, 0.9086, 0.1672], ["O", 0.2752, 0.7353, 0.3582], ["O", 0.911, 0.7206, 0.6591], ["Ta", 0.6855, 0.7278, 0.4172], ["Ca", 0.3728, 0.7763, 0.1937], ["O", 0.0445, 0.8154, 0.9746], ["Ca", 0.0555, 0.7047, 0.2485], ["Ta", 0.337, 0.3144, 0.0862], ["Ta", 0.5642, 0.5116, 0.0906], ["Ta", 0.1962, 0.2287, 0.8778], ["O", 0.3266, 0.9708, 0.2125], ["Ca", 0.2443, 0.3176, 0.3482], ["O", 0.3625, 0.1957, 0.1841], ["O", 0.6332, 0.545, 0.9606], ["Ta", 0.498, 0.7713, 0.6122], ["Ta", 0.8092, 0.2598, 0.5237], ["Ca", 0.3595, 0.9696, 0.8686], ["O", 0.1973, 0.7403, 0.1239], ["Ta", 0.3265, 0.0726, 0.4213], ["O", 0.9188, 0.6589, 0.1166], ["O", 0.4115, 0.541, 0.9135], ["O", 0.6765, 0.0454, 0.9647], ["O", 0.9469, 0.8758, 0.1726], ["O", 0.2247, 0.9455, 0.4573], ["O", 0.5917, 0.6625, 0.6596], ["O", 0.0758, 0.1301, 0.8752], ["O", 0.7058, 0.1676, 0.4722], ["O", 0.1286, 0.4125, 0.4555], ["O", 0.1932, 0.9568, 0.9829], ["O", 0.9682, 0.0762, 0.3003], ["O", 0.9879, 0.5325, 0.3047], ["O", 0.5603, 0.9038, 0.6245], ["O", 0.6709, 0.4829, 0.1879], ["Ta", 0.2978, 0.1913, 0.6304], ["O", 0.7761, 0.5426, 0.7284], ["O", 0.6792, 0.283, 0.9727], ["Ta", 0.9001, 0.7883, 0.0467], ["O", 0.4887, 0.6395, 0.1212], ["O", 0.9558, 0.9197, 0.5298], ["O", 0.3144, 0.3366, 0.681], ["O", 0.77, 0.9472, 0.7654], ["O", 0.1579, 0.1742, 0.593], ["O", 0.8568, 0.7406, 0.3672], ["O", 0.3437, 0.226, 0.4741], ["O", 0.7443, 0.8242, 0.0713], ["O", 0.2327, 0.851, 0.8007], ["O", 0.7348, 0.3383, 0.6289], ["O", 0.624, 0.8243, 0.8744], ["O", 0.0345, 0.0685, 0.0819], ["Ca", 0.0507, 0.0743, 0.4613], ["Ta", 0.2709, 0.7161, 0.7351], ["O", 0.4604, 0.0553, 0.3545], ["O", 0.3405, 0.7663, 0.5769], ["O", 0.1283, 0.342, 0.8178], ["O", 0.2961, 0.5513, 0.7205], ["Ca", 0.7373, 0.7482, 0.7279], ["O", 0.4217, 0.0587, 0.0178], ["Ta", 0.0429, 0.9897, 0.9352], ["Ca", 0.6003, 0.0206, 0.4781], ["Ta", 0.9866, 0.4599, 0.4365], ["Ca", 0.9062, 0.0187, 0.6775], ["O", 0.2041, 0.1344, 0.3443], ["O", 0.8381, 0.1715, 0.1134], ["O", 0.2013, 0.6718, 0.8787], ["O", 0.9607, 0.4194, 0.6035], ["Ca", 0.636, 0.4946, 0.5987], ["O", 0.6783, 0.7194, 0.2553], ["O", 0.6682, 0.8948, 0.3633], ["Ta", 0.9115, 0.0369, 0.1713], ["Ta", 0.74, 0.9128, 0.907], ["O", 0.7602, 0.7924, 0.5404]]}, "structure_after_r2scan": {"lattice_angstrom": [[12.649, -0.027, 0.392], [-0.027, 11.876, -0.065], [0.392, -0.065, 12.114]], "sites_fractional": [["Ca", 0.5032, 0.6989, 0.9207], ["O", 0.077, 0.7567, 0.4327], ["O", 0.3543, 0.8043, 0.9955], ["Ca", 0.2045, 0.0697, 0.1493], ["O", 0.8507, 0.7762, 0.8986], ["O", 0.2897, 0.1252, 0.7799], ["O", 0.1616, 0.7158, 0.6318], ["Ta", 0.7046, 0.1769, 0.0638], ["O", 0.0262, 0.9394, 0.802], ["O", 0.2698, 0.411, 0.1669], ["O", 0.8928, 0.9756, 0.9881], ["O", 0.7158, 0.5799, 0.4348], ["O", 0.0165, 0.554, 0.7645], ["O", 0.5519, 0.7339, 0.4689], ["Ta", 0.2198, 0.7781, 0.4803], ["Ca", 0.6792, 0.406, 0.8256], ["Ta", 0.384, 0.4419, 0.7926], ["O", 0.2183, 0.2202, 0.0329], ["Ca", 0.1439, 0.43, 0.6655], ["Ta", 0.6708, 0.8815, 0.2146], ["O", 0.4803, 0.3783, 0.0709], ["Ca", 0.8051, 0.5556, 0.2501], ["Ta", 0.9293, 0.7776, 0.506], ["O", 0.3659, 0.0478, 0.5549], ["O", 0.4143, 0.7657, 0.7664], ["O", 0.8689, 0.3509, 0.4074], ["O", 0.9068, 0.1665, 0.5731], ["Ta", 0.2084, 0.7832, 0.9875], ["O", 0.5202, 0.4249, 0.7318], ["O", 0.9502, 0.5943, 0.5083], ["O", 0.7461, 0.017, 0.1905], ["O", 0.3438, 0.3232, 0.9045], ["Ta", 0.9141, 0.5518, 0.6671], ["Ca", 0.0297, 0.7487, 0.7999], ["O", 0.5782, 0.1595, 0.1552], ["Ta", 0.4555, 0.061, 0.17], ["O", 0.5332, 0.9125, 0.1749], ["O", 0.2876, 0.711, 0.3635], ["O", 0.9185, 0.7234, 0.6619], ["Ta", 0.7006, 0.7347, 0.4188], ["Ca", 0.3652, 0.7652, 0.1915], ["O", 0.0416, 0.8127, 0.9844], ["Ca", 0.0364, 0.7046, 0.2512], ["Ta", 0.3422, 0.3153, 0.078], ["Ta", 0.5677, 0.51, 0.082], ["Ta", 0.2039, 0.2286, 0.8765], ["O", 0.3303, 0.9771, 0.2426], ["Ca", 0.2442, 0.3178, 0.3339], ["O", 0.3611, 0.2036, 0.1886], ["O", 0.6281, 0.5468, 0.945], ["Ta", 0.4982, 0.7761, 0.617], ["Ta", 0.803, 0.2594, 0.5257], ["Ca", 0.3588, 0.9618, 0.8686], ["O", 0.1872, 0.7407, 0.1343], ["Ta", 0.3193, 0.0627, 0.3977], ["O", 0.9095, 0.6553, 0.1184], ["O", 0.4055, 0.5416, 0.9011], ["O", 0.6915, 0.0582, 0.9632], ["O", 0.9238, 0.8823, 0.1803], ["O", 0.2293, 0.9324, 0.4513], ["O", 0.5875, 0.671, 0.6767], ["O", 0.0798, 0.1359, 0.8857], ["O", 0.701, 0.1707, 0.4737], ["O", 0.121, 0.4035, 0.4449], ["O", 0.1907, 0.9543, 0.9904], ["O", 0.9396, 0.0916, 0.3145], ["O", 0.9839, 0.525, 0.2983], ["O", 0.5526, 0.9153, 0.6274], ["O", 0.6691, 0.4801, 0.1763], ["Ta", 0.2882, 0.1772, 0.6195], ["O", 0.7737, 0.5486, 0.7234], ["O", 0.6922, 0.2956, 0.9748], ["Ta", 0.8946, 0.7894, 0.0519], ["O", 0.4915, 0.6398, 0.118], ["O", 0.9654, 0.926, 0.5319], ["O", 0.3096, 0.3256, 0.6761], ["O", 0.7882, 0.9462, 0.7664], ["O", 0.1489, 0.158, 0.6012], ["O", 0.8708, 0.7458, 0.3683], ["O", 0.3239, 0.2217, 0.4626], ["O", 0.7425, 0.8323, 0.0715], ["O", 0.2251, 0.8469, 0.8095], ["O", 0.7287, 0.3425, 0.635], ["O", 0.6318, 0.8309, 0.88], ["O", 0.0376, 0.0673, 0.0995], ["Ca", 0.0457, 0.0859, 0.4551], ["Ta", 0.2724, 0.7131, 0.7363], ["O", 0.4645, 0.0752, 0.3463], ["O", 0.3462, 0.7638, 0.5785], ["O", 0.1409, 0.3514, 0.8289], ["O", 0.2983, 0.5471, 0.7118], ["Ca", 0.7394, 0.7491, 0.7296], ["O", 0.4114, 0.0486, 0.0301], ["Ta", 0.0452, 0.9906, 0.9434], ["Ca", 0.5796, 0.0369, 0.4806], ["Ta", 0.9842, 0.4528, 0.4313], ["Ca", 0.9281, 0.0283, 0.6893], ["O", 0.1946, 0.1278, 0.337], ["O", 0.8418, 0.188, 0.1158], ["O", 0.1979, 0.6611, 0.8819], ["O", 0.9544, 0.4104, 0.6006], ["Ca", 0.6361, 0.5043, 0.5937], ["O", 0.6976, 0.7255, 0.2564], ["O", 0.6664, 0.9021, 0.3707], ["Ta", 0.9045, 0.0514, 0.1792], ["Ta", 0.7481, 0.9154, 0.9103], ["O", 0.7701, 0.7914, 0.5454]]}, "run_times": ["r²SCAN and HSE06 on the channel's crystal in our DFT code (4 atoms): 11 s on 16 vCPUs (Intel Xeon).", "melt, quench and vibrations of the glass with PET-MAD, 6 runs (107 atoms): 1,321 to 2,047 s each on 4 vCPUs (AMD EPYC).", "r²SCAN relaxation of the glass in our DFT code, 6 runs (107 atoms): 217 to 996 s each on 16 vCPUs (AMD EPYC, Intel Xeon).", "levels of the glass in our DFT code, once with HSE06 and twice with dielectric-dependent PBE0, 6 runs (107 atoms): 280 to 1,540 s each on 16 vCPUs (AMD EPYC, Intel Xeon).", "melt and quench of the insulator on the channel with PET-MAD, 10 runs (284 atoms): 825 to 2,512 s each on 16 vCPUs (AMD EPYC, Intel Xeon).", "r²SCAN relaxation of the stack in our DFT code, 10 runs (374 atoms): 382 to 1,075 s each on 16 vCPUs (AMD EPYC, Intel Xeon)."]}